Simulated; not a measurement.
{"formula": "Y6Bi5Sb", "space_group": "C2/m", "property": "optical response and colour of a metal", "method": {"name": "r²SCAN+rVV10", "program": "dft", "known_error": "In our tests on 21 metals, its reflectance near 633 nm missed the measured one by 4 percentage points in the median, but by 19 to 28 in copper, TiN and AuAl₂, and in an earlier test by 38 in VN."}, "notes": ["The spectrum is that of independent particles, without local fields or spin–orbit coupling. The free electrons' damping isn't calculated, but taken as 0.1 eV. The transitions between bands are smeared by 0.1 eV, and their lifetimes, which would smooth peaks and dips, are left out.", "A reflectance is a flat surface's at normal incidence, and the colour is that of its mirror reflection in daylight. They and ε are means over polarisations. The film is free-standing and has that mean ε, and the sunlight is AM1.5G. The sphere is far smaller than the wavelength, and a value for a range is a mean over photon energy. The dip is the lowest clear local minimum from 390 to 750 nm, and its place is only rough.", "The lowest plasmon is taken as the first energy at which ε₁ rises through zero with an ε₂ under 2, or under 5 if that zero is sharp. The strongest peak of energy loss can lie far higher. Over 8 eV ε₁ often grazes zero, so the plasmon can be many eV wide, and another zero could have counted. Its energy hasn't been tested against measurement."], "structure": {"cell": {"a": 7.683, "b": 13.305, "c": 7.687, "beta": 109.45}, "sites": [["Y", "4i", 0.253, 0, 0.7489], ["Y", "8j", 0.2476, 0.335, 0.7479], ["Bi", "2a", 0, 0, 0], ["Bi", "4g", 0, 0.3322, 0], ["Bi", "4h", 0, 0.1665, 0.5], ["Sb", "2d", 0, 0.5, 0.5]], "relaxed_in": "r²SCAN+rVV10", "starting_structure": "a calculated one from the Alexandria database"}, "values": {"unscreened_plasma_energy_of_free_electrons_eV": 2.2, "polarisation_of_plasmon_and_onset": "none, as they are those of the mean ε", "lowest_plasmon_eV": 14.89, "interband_onset_eV": null, "reflectance_percent": {"450 nm": 41, "550 nm": 41, "633 nm": 41, "650 nm": 41}, "permittivity_at_633_nm": {"ε1": 9.5, "ε2": 13}, "dip_in_reflectance": {"wavelength_nm": 400, "reflectance_percent": 40}, "interband_ε2": {"0.5 eV": 4.9, "0.75 eV": 0.9, "1 eV": 7.9, "1.25 eV": 16, "1.5 eV": 14, "2 eV": 13, "3 eV": 13, "5 eV": 8.3}, "colour_CIELAB": {"L*": 70, "a*": 0, "b*": 0, "C*": 0}, "sunlight_absorbed_by_an_opaque_piece_percent": 59, "daylight_through_a_10_nm_film_percent": 32, "width_of_hyperbolic_range_eV": 0.0, "absorption_of_a_small_sphere_in_water_um2_per_um3": {"400 to 700 nm": 12, "700 to 1350 nm": 4.1}, "mean_interband_ε2_from_800_to_2500_nm": 8.6}, "ground_state": {"method": "r²SCAN+rVV10", "program": "dft", "energy_above_hull_meV_per_atom": 0, "magnetic_order": "none"}, "notes_on_the_results": {"notes": ["The mean ε₁ first rises through zero at 0.55 eV, but with an ε₂ of 6.3 that is too damped to count as a plasmon. The lowest zero that is sharp, or has little loss, is the plasmon at 14.89 eV.", "Up to 8 eV, the mean ε₂ of the transitions between bands has local peaks of 15 at 1.3 eV and 9.0 at 6.6 eV. It is already over 1 at 0.3 eV, the lowest energy that is looked at, so no onset is given. A clear window, in which it stays under 1 just above the plasmon, is looked for only where the plasmon lies under 5 eV.", "Between 0.5 and 5 eV, a small sphere of it in water absorbs with its most prominent peak at 0.54 eV, where its cross-section for each volume is 7.3 μm² per μm³ and ε is −0.77 + 6.7i. By 5 eV that cross-section has risen further, to 64. The sphere's plasmon needs ε₁ near −3.5 and a small ε₂.", "The remaining notes are on the crystal's structure and ground state.", "Spin–orbit coupling takes the ground state's density of states at the Fermi level from 0.12 to 0.15 per eV per atom."]}, "run_times": {"this_property": ["r²SCAN+rVV10 single point with independent-particle optics (12 atoms, 192 k-points, 96-point k-mesh for the optics, 210 bands, k·p interpolation between the k-points): 79 s on 16 vCPUs (AMD EPYC)."]}}